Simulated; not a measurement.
{"formula": "SrLaMnTaO6", "space_group": "Pc", "property": "surface energy and band edges", "of": {"face": "(0 1 1)", "terminations": ["half a plane of Mn, with O at 0.84 Å, La at 0.94 Å, O at 1.09 Å, 2 O at 1.20 Å, LaO at 1.35 Å, O at 1.56 Å, 2 Ta at 2.33 Å, O at 3.02 Å, SrO3 at 3.37 Å, O at 3.59 Å, Sr at 3.68 Å, O at 3.91 Å, 2 Mn at 4.68 Å and O at 5.54 Å beneath it as cut", "half a plane of Mn, with O at 0.75 Å, Sr at 0.99 Å, O at 1.08 Å, SrO3 at 1.29 Å, O at 1.65 Å, 2 Ta at 2.33 Å, O at 3.10 Å, LaO at 3.31 Å, 2 O at 3.46 Å, O at 3.57 Å, La at 3.72 Å, O at 3.83 Å, 2 Mn at 4.68 Å and O at 5.46 Å beneath it as cut"]}, "method": {"name": "r²SCAN+U (U = 1.7 eV on Mn) on a slab, with HSE06 for the band edges that are marked so", "program": "dft"}, "notes": ["The cut leaves half of one plane on each side, and a face that ends in a whole plane can have very different values.", "The slab's two sides differ, so its energy and stress are their means, and any pair of numbers is in the order of the terminations.", "With a U, the d or f electrons at a face may have several states, and no other was sought.", "The slab is bare and stoichiometric. A learned potential (PET-OMat) chose its cut and starting positions, from which r²SCAN+U relaxed it, with its middle held.", "The values leave out spin–orbit coupling.", "The remaining notes are on the crystal's structure and ground state.", "In our tests on oxides of divalent Mn or Ni, the gap in r²SCAN with a U was mostly too narrow, by up to 1.8 eV.", "r²SCAN+U can choose the wrong magnetic order, or give one to a crystal that really has none."], "caution": "Some of these results are doubtful; see the notes after them.", "structure": {"cell": {"a": 5.681, "b": 5.791, "c": 9.863, "beta": 125.13}, "sites": [["Sr", "2a", 0, 0.2137, 0], ["La", "2a", 0.4795, 0.2973, 0.4973], ["Mn", "2a", 0.2414, 0.2455, 0.7498], ["Ta", "2a", 0.7424, 0.2467, 0.2502], ["O", "2a", 0.0751, 0.0564, 0.2978], ["O", "2a", 0.4303, 0.4508, 0.2131], ["O", "2a", 0.5089, 0.038, 0.7021], ["O", "2a", 0.5799, 0.2793, 0.0124], ["O", "2a", 0.8865, 0.2251, 0.4894], ["O", "2a", 0.9933, 0.48, 0.7975]], "relaxed_in": "r²SCAN+U (U = 1.7 eV on Mn)", "starting_structure": "a calculated one from the Materials Project", "slab": {"atoms": 120, "thickness_A": 28.2, "surface_cell": {"a": 5.68, "b": 9.93, "gamma": 90.0}}}, "values": {"mean_surface_energy_J_per_m2": null, "ionisation_energy_eV": null, "electron_affinity_eV": null}, "ground_state": {"method": "r²SCAN+U", "program": "dft", "energy_above_hull_meV_per_atom": 0, "magnetic_order": "antiferromagnetic"}, "notes_on_the_results": {"notes": ["The slab, or the cell that it's set against, may not have kept the crystal's state of spins and orbitals, since the slab has under a quarter of that cell's gap. So its figures are unreliable, and none is given as a value.", "The cut breaks 10.6 Mn–O (2.17 to 2.20 Å), 7.1 La–O (2.44 to 2.91 Å) and 7.1 Sr–O (2.51 to 2.83 Å) bonds per nm², for the two new faces together."], "on_the_method": {"known_error": "None applies, since it gives no value."}}, "run_times": {"this_property": ["The learned potential PET-OMat, first guess at the structure, which DFT may not use (40 atoms): 11 s on 4 vCPUs (AMD EPYC).", "The learned potential PET-OMat, screening and relaxations of candidate slabs, 5 runs: from 85 s (at most 96 atoms, 1 face) to 7.6 min (at most 200 atoms, 10 faces) on 16 vCPUs, summing to 14 min.", "r²SCAN+U relaxation in a fixed cell, 8 runs (spin-polarised, cell with vacuum): from 1.8 min (80 atoms, 3 k-points, 9 steps) to 7.7 min (80 atoms, 28 k-points, 6 steps) on 16 vCPUs (AMD EPYC), summing to 26 min.", "r²SCAN+U relaxation in a fixed cell (120 atoms, 28 k-points, spin-polarised, cell with vacuum, 7 steps): 11 min on 32 vCPUs (AMD EPYC).", "r²SCAN+U single point, 23 runs (spin-polarised): from 32 s (40 atoms, 24 k-points) to 12 min (80 atoms, 60 k-points, cell with vacuum) on 16 vCPUs, summing to 90 min.", "r²SCAN+U single point, 5 runs (120 atoms, spin-polarised, cell with vacuum): from 13 min (60 k-points) to 21 min (50 k-points) on 32 vCPUs (AMD EPYC), summing to 79 min.", "r²SCAN+U single point with band energies, 5 runs (spin-polarised): from 19 s (40 atoms, 12 k-points, bands at 1 k-point) to 10 min (120 atoms, 8 k-points, bands at 22 k-points, cell with vacuum) on 16 vCPUs (AMD EPYC), summing to 30 min.", "HSE06 single point with band energies (40 atoms, 12 k-points, bands at 4 k-points, spin-polarised): 2.2 min on 16 vCPUs (AMD EPYC).", "HSE06 single point, 4 runs (80 atoms, spin-polarised, cell with vacuum): from 4.2 min (3 k-points) to 17 min (12 k-points) on 16 vCPUs (AMD EPYC), summing to 34 min.", "Together these used 100 vCPU-hours.", "These runs were for 7 cuts of its faces together."]}}